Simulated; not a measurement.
{"formula": "NiIr", "space_group": "P4/nmm", "property": "magnetic ground state among collinear orders", "method": {"name": "r²SCAN", "program": "dft", "known_error": "On metals of V to Ni other than oxides and halides in our tests, it told rightly whether a magnet has a net moment or is an antiferromagnet in 82 of 96, made strong magnets' net moments 14% too large on average, and gave moments to 13 of 22 that have no magnetic order. Its competing phases and elements may have used any of our builds. Put on one zero, their energies agreed within 0.13 meV per atom in nine of ten, but about one magnetic run in fifty ended in another state."}, "notes": ["The moments are spins alone, and a site's is that within a sphere whose radius is about 0.4 of its atom's shortest bond.", "The values with spin–orbit coupling rest on a further run, with no atom moved and the spins started along c. All the others leave it out.", "Plain r²SCAN's moments in the antiferromagnetic metals that we tested were about right where the measured ones are large, but 1 to 2 μB too high where those are about 2 μB or less. Plain r²SCAN also gives moments, small or large, to many metals that have no magnetic order."], "caution": "Some of these results are doubtful; see the notes after them.", "values": {"magnetic_order": "antiferromagnetic", "kind_of_order_is_decided_in_this_method": true, "net_moment_μB_per_formula_unit": 0.0, "site_moments_μB": {"Ni": [0.77, -0.77], "Ir": [0.24, -0.24]}, "with_spin_orbit": {"sizes_of_spin_moments_μB": {"Ni": 0.76, "Ir": 0.24}}, "without_it_on_the_same_k_points": {"sizes_of_spin_moments_μB": {"Ni": 0.78, "Ir": 0.25}}, "list_of_orders": [{"order": "the ground state's order (spins opposed in none of the Ni–Ni pairs at 2.47 Å and all at 5.74 Å)", "energy_meV_per_magnetic_atom": -13.5}, {"order": "parallel spins", "energy_meV_per_magnetic_atom": 0}, {"order": "spins opposed in all of the Ni–Ni pairs at 2.47 Å and all at 5.74 Å (0.5 μB on Ni)", "energy_meV_per_magnetic_atom": 5.9}, {"order": "spins opposed in half of the Ni–Ni pairs at 2.47 Å and half at 5.74 Å (0.2 μB on Ni)", "energy_meV_per_magnetic_atom": 13.3}]}, "structure": {"origin_choice": 2, "cell": {"a": 2.674, "c": 7.014}, "sites": [["Ni", "2c", 0.25, 0.25, 0.1142], ["Ir", "2c", 0.25, 0.25, 0.6346]], "relaxed_in": "r²SCAN", "starting_structure": "a calculated one from the Alexandria database"}, "ground_state": {"method": "r²SCAN", "program": "dft", "energy_above_hull_meV_per_atom": 70}, "notes_on_the_results": {"notes": ["By their coarse meshes of k-points, the list's energies can be several meV off.", "The crystal lies 70 meV per atom above another structure of this formula, one from Alexandria in space group I4_1/amd.", "Spins are parallel out to 5.35 Å, and opposed in all of the Ni–Ni pairs at 5.73 Å and in none at 5.89 Å. The spins form (001) layers 1.6 to 5.4 Å apart, two up and two down.", "This is the lowest state found from 11 collinear starts. The list's distances and energies, per Ni, are from rougher runs with fewer k-points, on the structure relaxed from parallel spins. With the two compared states relaxed and with the full k-points, this state lies 14.9 meV per Ni below parallel spins. The list leaves out further states, from +13.7 up."]}}